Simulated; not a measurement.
{"formula": "BiMnSbO6", "space_group": "P-31c", "property": "lattice thermal conductivity", "of": {"temperature_K": 300}, "method": {"name": "the phonons' Boltzmann equation with three-phonon, four-phonon and isotope scattering but none by spins, and wave-like tunnelling between branches, on forces from r²SCAN+U", "program": "The DFT code, phono3py 4.13 and FourPhonon 1.3, with our own scripts for the force constants", "known_error": "In our test of r²SCAN near 300 K on 44 crystals that are bonded in three dimensions, it lay typically 13% above single crystals' measured values and 50% above polycrystals', and one in ten was off by a factor of 2. None of those was a metal or a magnet, or held hydrogen."}, "notes": ["The crystal is taken as perfectly ordered, and any mixing of its elements on one kind of site, as in a solid solution, would usually lower the conductivity, and greatly if their masses differ widely.", "The conductivity is a mean over directions, for the perfect lattice as it is at 0 K, whether or not that survives to this temperature.", "The force constants were fitted to the forces in 40 randomly displaced supercells, with Born charges found by perturbation theory with PBEsol+U, on the crystal as relaxed in that, with a U of 3.9 eV on Mn.", "The strongest bonds set the cubic forces' share, which says little of a loosely held atom.", "The carriers' medians are weighted by the heat that each mode carries, and that of the free path needn't be the product of the other two. These medians follow whichever modes still carry the heat, so more scattering can raise them.", "Branches are counted from the lowest at each wavevector.", "The phonons' mesh has 405 wavevectors, and a listed mode's share of the heat is that of all its equivalent wavevectors together. The modes nearest Γ also stand for the longer waves that the mesh misses, so their shares, and those of the lowest frequencies, depend on the mesh.", "Tunnelling between branches is in the conductivity, and is left out of the shares of the heat and of the medians.", "The heat capacity and the diffusivity too are the vibrations' alone.", "Wavevectors q are in the reciprocal axes of the conventional cell.", "The vibrations are calculated without spin–orbit coupling, which can shift them with such heavy atoms.", "The remaining notes are on the crystal's structure and ground state.", "In our tests on oxides, the gap in r²SCAN with a U missed measured ones by 0.5 eV on average, and was about as often too wide as too narrow.", "With spin–orbit coupling a gap in r²SCAN+U is usually too narrow, so it needn't be nearer the real one than the gap without.", "r²SCAN+U can choose the wrong magnetic order, or give one to a crystal that really has none."], "caution": "The crystal's structure or ground state is in some doubt; see the notes after the results.", "values": {"conductivity_W_per_m_K": 5.7, "conductivity_by_axis_W_per_m_K": {"a": 6.3, "b": 6.3, "c": 4.7}, "isotopically_pure_conductivity_W_per_m_K": 5.7, "conductivity_in_100_nm_grains_W_per_m_K": 4.3, "conductivity_by_axis_within_one_100_nm_grain_W_per_m_K": {"a": 4.7, "b": 4.7, "c": 3.4}, "frequency_below_which_heat_is_carried_in_100_nm_grains_cm-1": {"50%": 95, "90%": 316}, "percent_of_heat_by_the_lowest_three_branches_in_100_nm_grains": 40, "lattice_thermal_diffusivity_mm2_per_s": 2.3, "isochoric_heat_capacity_MJ_per_m3_K": 2.46, "heat_carriers": {"median_free_path_nm": 20, "median_speed_km_per_s": 2.3, "median_lifetime_ps": 10, "percent_of_heat_capacity_that_carries_half_the_heat": 2.0}, "frequency_below_which_heat_is_carried_cm-1": {"50%": 65, "90%": 296}, "percent_of_heat_by_frequency_cm-1": {"0 to 50": 27, "50 to 100": 36, "100 to 150": 13, "150 to 200": 8, "200 to 250": 3, "250 to 300": 4, "300 to 350": 3, "350 to 400": 1, "over 400": 5}, "percent_of_heat_by_branch": {"1": 19, "2": 17, "3": 17, "4": 2, "5": 6, "6": 2, "7 to 54": 38}, "modes_that_carry_the_most_heat": [{"branch": 3, "at": "q = (1/9, 0, 0)", "equivalent_wavevectors": 6, "frequency_cm-1": 52, "speed_km_per_s": 5.8, "lifetime_ps": 23, "percent_of_heat": 7.3}, {"branch": 1, "at": "q = (1/9, 0, 1/5)", "equivalent_wavevectors": 12, "frequency_cm-1": 30, "speed_km_per_s": 2.7, "lifetime_ps": 46, "percent_of_heat": 5.2}, {"branch": 3, "at": "q = (1/9, 0, 1/5)", "equivalent_wavevectors": 12, "frequency_cm-1": 61, "speed_km_per_s": 5.0, "lifetime_ps": 12, "percent_of_heat": 4.5}, {"branch": 2, "at": "q = (1/9, 0, 1/5)", "equivalent_wavevectors": 12, "frequency_cm-1": 33, "speed_km_per_s": 3.1, "lifetime_ps": 27, "percent_of_heat": 4.3}, {"branch": 2, "at": "q = (1/9, 0, 0)", "equivalent_wavevectors": 6, "frequency_cm-1": 30, "speed_km_per_s": 3.4, "lifetime_ps": 23, "percent_of_heat": 2.5}, {"branch": 1, "at": "q = (1/9, 0, 0)", "equivalent_wavevectors": 6, "frequency_cm-1": 21, "speed_km_per_s": 2.3, "lifetime_ps": 49, "percent_of_heat": 2.5}, {"branch": 3, "at": "q = (0, 0, 1/5)", "equivalent_wavevectors": 2, "frequency_cm-1": 34, "speed_km_per_s": 4.9, "lifetime_ps": 37, "percent_of_heat": 2.4}, {"branch": 1, "at": "q = (1/9, 0, 2/5)", "equivalent_wavevectors": 12, "frequency_cm-1": 42, "speed_km_per_s": 2.3, "lifetime_ps": 31, "percent_of_heat": 2.1}], "heat_capacity_weighted_anharmonic_linewidth_percent_of_frequency": 1.1, "cubic_forces_at_classical_thermal_displacements_percent_of_harmonic": 13, "four_phonon_percent_of_heat_carrying_phonons_scattering": 8, "tunnelling_percent_of_conductivity": 6}, "structure": {"cell": {"a": 5.138, "c": 9.971}, "sites": [["Bi", "2b", 0, 0, 0], ["Mn", "2c", "1/3", "2/3", 0.25], ["Sb", "2d", "2/3", "1/3", 0.25], ["O", "12i", 0.0112, 0.3765, 0.1426]], "relaxed_in": "r²SCAN+U (U = 1.7 eV on Mn)", "starting_structure": "a guess, made by putting other elements into another crystal's structure, and relaxing or resizing it with learned potentials"}, "ground_state": {"method": "r²SCAN+U", "program": "dft", "energy_above_hull_meV_per_atom": 0, "magnetic_order": "antiferromagnetic"}, "notes_on_the_results": {"notes": ["The forces are those of the antiferromagnetic state that was calculated, at 0 K. Its spins then have less symmetry than the crystal, so the fit averages the force constants over their domains, and misses the harmonic forces by 0.8%. Heat that the spins carry is left out, and so is their scattering of phonons. That scattering would lower the lattice's part, above all where the spins are disordered. In our test at 300 K, MnF₂, MnO and MnTe, and NiO and Fe₂O₃ with a U, came out at 0.7 to 1.4 times their measured conductivities, but Cr₂O₃ at 3.4 times.", "The conductivity would be 9% higher without four-phonon scattering, and unchanged in the relaxation-time approximation.", "Our own correction for the longest sound waves, which phono3py's mesh samples poorly, gives 12% of the conductivity.", "The grains' walls are taken to scatter every phonon. The conductivity in grains includes 0.36 W/(m K) of tunnelling, which was calculated again with the walls' scattering added to the modes' widths. The values by axis within one grain include tunnelling.", "Tunnelling isn't calculated again for the mean values without four-phonon scattering and with one isotope of each element, but is held at 0.36 W/(m K).", "By the fitted force constants, the lowest optical mode at Γ is 75 cm⁻¹, moving the atoms mostly perpendicular to c, with 99% of its kinetic energy on Bi; and the lowest mode of the waves that double the cell, at M, is 46 cm⁻¹, with 59% of its kinetic energy on Bi, 24% on Sb and 13% on O. A mode can be low because its atoms are heavy, so these shares needn't show which atom is held most loosely.", "A separate calculation of its harmonic spectrum, by frozen waves, found no imaginary mode at its own wavevectors.", "The remaining notes are on the crystal's structure and ground state.", "The ground state's band edges weren't searched for again with spin–orbit coupling, so its gap with that may be too wide."]}, "run_times": {"this_property": ["Drawing of randomly displaced supercells: 3 s on 4 vCPUs (AMD EPYC).", "r²SCAN+U single point, 44 runs (spin-polarised): from 54 s (108 atoms, 2×2×2 k-mesh) to 3.6 min (180 atoms, 2×2×2 k-mesh) on 16 vCPUs (AMD EPYC), summing to 67 min.", "PBEsol+U single point (36 atoms, 24 k-points, spin-polarised): 29 s on 4 vCPUs (AMD EPYC).", "PBEsol+U single point (36 atoms, 90 k-points, spin-polarised): 23 s on 16 vCPUs (AMD EPYC).", "PBEsol+U relaxation (36 atoms, 24 k-points, spin-polarised, 7 steps): 22 s on 16 vCPUs (AMD EPYC).", "PBEsol+U single point with band energies, 2 runs (36 atoms, 90 k-points, spin-polarised): 28 s (bands at 20 k-points) and 44 s (bands at 75 k-points) on 16 vCPUs (AMD EPYC).", "PBEsol+U DFPT permittivity and Born charges with their ground state (36 atoms, 54 k-points, further k-points of its own for the field's response, spin-polarised): 4.0 min on 16 vCPUs (AMD EPYC).", "phono3py and FourPhonon, phonon Boltzmann transport with three-phonon scattering and randomly sampled four-phonon processes, after a fit of force constants to given forces (18 atoms, 405 three-phonon q-points): 3.7 min on 16 vCPUs (AMD EPYC).", "Together these used 21 vCPU-hours."]}}